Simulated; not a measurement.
{"formula": "Eu2AgTe4", "space_group": "P-4m2", "property": "magnetic ground state among collinear orders", "method": {"name": "r²SCAN+rVV10", "program": "dft", "known_error": "On compounds whose moments are Eu's in our tests, it told rightly whether a magnet has a net moment or is an antiferromagnet in 40 of 65, gave a net moment to 25 of the 51 antiferromagnets, and gave moments to all 6 that have no magnetic order. Its competing phases and elements may have used any of our builds. Put on one zero, their energies agreed within 0.13 meV per atom in nine of ten, but about one magnetic run in fifty ended in another state."}, "notes": ["The moments are spins alone, and a site's is that within a sphere whose radius is about 0.4 of its atom's shortest bond.", "A label such as Te1 counts that element's sites, in the structure's order.", "The values with spin–orbit coupling rest on a further run, with no atom moved and the spins started along c. All the others leave it out.", "The polarisation is averaged over about 0.1 eV.", "Eu's filled 4f levels lie too high, and can add states of one spin at the Fermi level, so the polarisation may be far too large.", "r²SCAN puts Eu's filled 4f levels too high, which narrows the gap of a compound of divalent Eu or closes it, and its volume can be 5% too small."], "caution": "Some of these results are doubtful; see the notes after them.", "structure": {"cell": {"a": 4.458, "c": 10.46}, "sites": [["Ag", "1a", 0, 0, 0], ["Eu", "2g", 0, 0.5, 0.2538], ["Te", "1c", 0.5, 0.5, 0.5], ["Te", "1d", 0, 0, 0.5], ["Te", "2g", 0, 0.5, 0.839]], "relaxed_in": "r²SCAN+rVV10", "starting_structure": "a calculated one, made by putting other elements into a structure from the Materials Project or the Crystallography Open Database and relaxing it with the learned potential PET-OMat"}, "values": {"magnetic_order": "ferromagnetic", "kind_of_order_is_decided_in_this_method": true, "net_moment_μB_per_formula_unit": 13.47, "magnetisation_T": 0.76, "site_moments_μB": {"Eu": 6.79, "Te1": -0.06, "Te2": -0.06, "Te3": -0.06}, "spin_polarisation_at_fermi_level_percent": 86, "with_spin_orbit": {"sizes_of_spin_moments_μB": {"Eu": 6.75}, "net_spin_moment_μB_per_formula_unit": 13.5}, "without_it_on_the_same_k_points": {"sizes_of_spin_moments_μB": {"Eu": 6.79}, "net_spin_moment_μB_per_formula_unit": 13.47}, "list_of_orders": [{"order": "parallel spins", "energy_meV_per_magnetic_atom": 0}, {"order": "spins opposed in none of the Eu–Eu pairs at 4.47 Å, all at 6.02 Å, none at 6.16 Å and none at 6.32 Å", "energy_meV_per_magnetic_atom": 5.9}, {"order": "spins opposed in half of the Eu–Eu pairs at 4.47 Å, half at 6.02 Å, half at 6.16 Å and all at 6.32 Å", "energy_meV_per_magnetic_atom": 7.4}, {"order": "spins opposed in none of the Eu–Eu pairs at 4.47 Å, none at 6.02 Å, all at 6.16 Å and none at 6.32 Å", "energy_meV_per_magnetic_atom": 7.7}]}, "ground_state": {"method": "r²SCAN+rVV10", "program": "dft", "energy_above_hull_meV_per_atom": 0}, "notes_on_the_results": {"notes": ["By their coarse meshes of k-points, the list's energies can be several meV off.", "The pairs that Te bridges at over 140° are Eu–Te–Eu at 6.30 Å (146°).", "This is the lowest state found from eight collinear starts. The list's distances and energies, per Eu, are from rougher runs with fewer k-points, on the structure relaxed from parallel spins. With the two compared states relaxed and with the full k-points, the best other state of short period (spins opposed in none of the pairs at 4.47 Å, all at 6.02 Å, all at 6.16 Å and none at 6.32 Å) lies 9.0 meV per Eu higher. An order that turns over less often, as with two layers up and two down, or unevenly, as with one spin in four, lies closer to parallel spins, at +4.6 meV per Eu with the full k-points, but isn't counted as the best other state. At least one more order whose period is longer than the shortest in its direction lies closer too, and isn't counted either. The list leaves out further states, from +10.4 up.", "r²SCAN+rVV10 can choose the wrong magnetic order in a metal."]}}